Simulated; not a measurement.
{"formula": "Ag3TiS4", "space_group": "P-43m", "property": "orbital make-up of the electronic states", "method": {"name": "r²SCAN+rVV10, with Löwdin's projections of the states", "program": "our DFT code", "known_error": "In our tests on 61 crystals, our DFT code and VASP agreed within 0.05 eV on a centre and 1 point on a share nine times in ten, but another choice of orbitals often changes a share by 10 to 60% of itself, and typically moves a centre by 0.1 eV, or by 0.3 for an early metal's d and 0.7 for a metal's p."}, "notes": ["Our DFT code projects the states on free atoms' orbitals, made orthogonal by Löwdin's method, and our own script averages over energy, so counts and shares are approximate.", "A shell's centre is the mean energy of the middle 80% of its filled states, over all its element's atoms, and its marks are the means around their 10% and 90% points. Its count includes its share of the bonds, so a formally empty shell has one too.", "Energies are from the Fermi level, and states are counted down to −12 eV, or −17 for Ti 3d and S 3p. A shell may have gaps between its marks, so its centre is a mean and needn't be a level. Weight in a distant band can pull a mark far out, and the centre too.", "Densities of states are of both spins, and are converged to about 5%, except beside narrow peaks and in dips. Those at the Fermi level are averaged over about 0.1 eV, so beside a steep edge they take in its tail.", "The rest of the states lies in shells that aren't named, such as most elements' outer s, or in no orbital, as between the atoms. Most metals' empty p shells aren't projected on, so their neighbours' counts and shares take in part of that weight."], "values": {"filled_shells": {"Ag 4d": {"electrons_per_atom": 9.7, "centre_eV": -3.65, "lower_mark_eV": -4.9, "upper_mark_eV": -1.6}, "Ti 3d": {"electrons_per_atom": 2.8, "centre_eV": -2.37, "lower_mark_eV": null, "upper_mark_eV": -1.1}, "S 3p": {"electrons_per_atom": 4.7, "centre_eV": -2.69, "lower_mark_eV": -4.8, "upper_mark_eV": -0.4}}, "states_at_the_fermi_level_per_eV_per_atom": 0.54, "mean_states_per_eV_per_atom_in_ranges_from_the_fermi_level": {"−1.5 to 0 eV": 0.68, "−0.3 to 0 eV": 1.0, "0 to 0.3 eV": 0.39, "0 to 1.5 eV": 0.084}, "shares_at_the_fermi_level_percent": {"S 3p": 67, "Ag 4d": 28, "Ti 3d": 1, "the rest": 4}, "states_at_the_fermi_level_per_eV_per_atom_of_its_element": {"Ag 4d": 0.4, "Ti 3d": 0.058, "S 3p": 0.73}}, "structure": {"cell": {"a": 5.97}, "sites": [["Ag", "3c", 0, 0.5, 0.5], ["Ti", "1b", 0.5, 0.5, 0.5], ["S", "4e", 0.2781, 0.2781, 0.2781]], "relaxed_in": "r²SCAN+rVV10", "starting_structure": "a calculated one from the Alexandria database"}, "ground_state": {"method": "r²SCAN+rVV10", "program": "our DFT code", "energy_above_hull_meV_per_atom": 116, "magnetic_order": "none"}, "notes_on_the_results": {"notes": ["Part of Ti 3d lies far down, among the s bands, which pull its lower mark down to −7.1 eV, so that isn't given as a value.", "Within 1.5 eV of the Fermi level the density of states, per eV and atom and averaged over about 0.1 eV, is highest (2.11) at the lower end of that range. Within 1.5 eV of the Fermi level it is lowest (0.000) at +1.40 eV."]}, "run_times": {"this_property": ["Our DFT code, r²SCAN+rVV10 single point with density of states (8 atoms, 6×6×6 k-mesh, 11×11×11 k-mesh for the density of states): 31 s on 4 vCPUs (AMD EPYC)."]}}